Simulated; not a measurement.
{"formula": "Sn2P2Se6", "space_group": "P2_1/c", "property": "the gap and the moments in a hybrid functional", "method": {"name": "a hybrid functional, starting from the crystal as relaxed in r²SCAN+rVV10", "program": "dft", "settings": {"hybrid": "PBE0"}, "run_in": "PBE0", "as_run": ["The DFT code calculated the crystal as relaxed in r²SCAN+rVV10, with no atom moved, in PBE0, which has 25% exact exchange at every range, with the rest of exchange and correlation from PBE."], "in_general": "Bands and any moments are made self-consistent in the hybrid from the ground state's magnetic order, with atoms held and without spin–orbit coupling. The less a crystal screens, the more exact exchange it needs. In our tests against 125 nonmagnetic solids' measured gaps, HSE06 was mostly nearer where PBE0 gave under 5 eV, which averaged 0.5 too wide. PBE0 was nearer above. Beyond 6.5 eV both fell short. The DFT code gives the levels and the moments, and our own scripts find the band edges among them."}, "notes": ["The DFT code calculated the crystal as relaxed in r²SCAN+rVV10, with no atom moved, in PBE0, which has 25% exact exchange at every range, with the rest of exchange and correlation from PBE."], "structure": {"cell": {"a": 6.852, "b": 7.673, "c": 11.909, "beta": 124.36}, "sites": [["Sn", "4e", 0.2482, 0.128, 0.2891], ["P", "4e", 0.1224, 0.6062, 0.0673], ["Se", "4e", 0.1048, 0.1881, 0.9412], ["Se", "4e", 0.2912, 0.6985, 0.9646], ["Se", "4e", 0.3783, 0.0065, 0.7669]], "relaxed_in": "r²SCAN+rVV10", "starting_structure": "a measured one from the Crystallography Open Database"}, "values": {"band_gap_by_PBE0_in_eV": 2.34}, "notes_on_the_results": {"notes": ["Band gap (PBE0): 2.34 eV, indirect, from a point near k = (0, 0.3, 0) to a point near k = (0.42, 0.03, −0.76). The least direct gap is 2.52 eV, at a point near k = (0.43, 0.02, −0.7). r²SCAN+rVV10's own gap is 1.36 eV, and its least direct gap is 1.50 eV. Here k is in the reciprocal axes of the conventional cell."]}, "run_times": {"this_calculation": ["PBE0 single point with band energies (20 atoms, 36 k-points, bands at 12 k-points): 57 s on 32 vCPUs (AMD EPYC)."]}}